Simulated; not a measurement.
{"formula": "Zn3O(SO4)2", "space_group": "P2_1/m", "property": "point defect", "of": {"defect": "interstitial O"}, "method": {"name": "HSE06 supercell at one k-point, with the atoms held where r²SCAN left them after a search in PBEsol, and corrected for its size", "program": "VASP 6.6.1, with our DFT code for the band gap and the permittivities, and pydefect 0.10.1 for the correction", "known_error": "This sort of defect wasn't checked systematically, but donors' levels deeper than 0.1 eV were 0.3 eV from measured ones on average, and anion vacancies' 0.5 eV; it binds localised holes less deeply than our study in r²SCAN, by up to 2 eV in the widest gaps."}, "notes": ["Charges from +2 to −2 were calculated, in a supercell of 84 atoms whose images lie 9.9 Å apart. There, at one mean-value k-point, away from Γ, VASP relaxed 17 defect structures with PBEsol, and then, with r²SCAN, the best at each charge that the defect held. A relaxation stops, often at its first step in the second functional, once it is predicted to gain under 4 meV more in the first or 8 meV in the second, and that gain is counted. One that runs out of steps may have up to 50 meV left. The size correction (after Kumagai and Oba) uses a static permittivity of 7.2 to 14.0 by axis.", "Each charge's spin was chosen at a k-point that splits degenerate levels, and in PBEsol unless another came close there, so a higher one may be the true one. Only its likeliest places were calculated, so a lower one may have been missed. Only the nearest neighbours are listed, so longer bonds may be left out.", "The remaining notes are on the crystal's structure and ground state.", "The gap in r²SCAN is typically 20 to 30% too narrow, by our tests."], "caution": "Some of these results are doubtful; see the notes after them.", "values": {"host_band_gap_eV": 5.62, "stable_charges": [2, 1, 0, -2], "transition_levels": [{"charges": "+2/+1", "above_valence_band_eV": 0.33, "below_conduction_band_eV": 5.29}, {"charges": "+1/0", "above_valence_band_eV": 0.88, "below_conduction_band_eV": 4.74}, {"charges": "0/-2", "above_valence_band_eV": 3.07, "below_conduction_band_eV": 2.54}]}, "structure": {"cell": {"a": 7.397, "b": 6.651, "c": 7.934, "beta": 117.83}, "sites": [["Zn", "2a", 0, 0, 0], ["Zn", "2e", 0.1662, 0.25, 0.7778], ["Zn", "2e", 0.3743, 0.25, 0.2572], ["S", "2e", 0.5556, 0.25, 0.7143], ["S", "2e", 0.8489, 0.25, 0.3], ["O", "2e", 0.1301, 0.25, 0.008], ["O", "2e", 0.3983, 0.25, 0.5135], ["O", "2e", 0.4529, 0.25, 0.8351], ["O", "2e", 0.6333, 0.25, 0.2556], ["O", "2e", 0.9775, 0.25, 0.506], ["O", "4f", 0.1085, 0.5698, 0.7869], ["O", "4f", 0.3108, 0.5703, 0.2422]], "relaxed_in": "r²SCAN", "starting_structure": "a measured one from the Crystallography Open Database"}, "ground_state": {"method": "r²SCAN", "program": "our DFT code", "energy_above_hull_meV_per_atom": 6, "magnetic_order": "none"}, "notes_on_the_results": {"notes": ["VASP then ran HSE06 on five of the defect's structures and on the perfect cell, with the atoms held. Those are the states that were stable in r²SCAN or might become so, and the hybrid hasn't tested any other charge. The valence-band top is the perfect cell's highest level, moved by r²SCAN's step from its k-point to the true top, and the gap of 5.6 eV is HSE06's by our DFT code.", "As the Fermi level rises through the gap, the defect's charge goes from +2 to +1, then 0, then −2. (+2/+1) lies 0.33 eV above the valence-band top and 5.29 eV below the conduction-band bottom. (+1/0) lies 0.88 eV above the valence-band top and 4.74 eV below the conduction-band bottom. (0/−2) lies 3.07 eV above the valence-band top and 2.54 eV below the conduction-band bottom. It takes more than one electron at once (negative U), and there the charge −1 lies 0.57 eV higher.", "Counting from the valence-band top, the study from r²SCAN's energies, in the same gap, has (+2/+1) at 0.15 eV; (+1/0) at 1.18 eV; (0/−1) unsettled at 2.77 eV; (−1/−2) at 3.13 eV. That study's energy at a charge of −1 isn't plain r²SCAN's, whose self-interaction tends to spread a carrier. The trapped hole's energy is taken from its orbital, as calculated in the same structure without that carrier.", "At a charge of −2, it has 1 S at 1.72 Å and 2 Zn at 1.97 to 1.99 Å, and 3 O atoms have moved 0.5 to 0.7 Å away from it. At a charge of 0, it has 1 O at 1.49 Å, and 2 O atoms have moved 0.7 to 0.9 Å away from it. At a charge of +1, with one unpaired electron and 76% of the atoms' spin on two O, it has 1 O at 1.39 Å, and 2 O atoms have moved 0.7 to 0.8 Å away from it. At a charge of +2, it has 2 O at 1.47 Å.", "At a charge of +1, HSE06 leaves a force of 2.1 eV/Å, net of any in the perfect cell, on an atom, so that state might gain up to some tenths of an eV by relaxing. With self-interaction taken out, the study in r²SCAN traps a hole 3.13 eV from the valence-band top, at a charge of −1. Methods can differ by half an eV or more on such a carrier, even on one structure.", "In the study in r²SCAN, the last hole at a charge of +2 is bound hardly more deeply, if at all, than one that traps itself in the perfect crystal, which gains 0.58 eV with its self-interaction avoided. So it may belong or pass to the host, and that charge may not be stable. HSE06 often makes so wide a gap too narrow, by a few tenths of an eV or, in the widest, by over 2 eV, so levels may lie further from one edge or both than is given, and one just inside the true gap may be missed."]}, "run_times": {"this_property": ["Our DFT code, r²SCAN single point (28 atoms, 36 k-points): 11 s on 4 vCPUs (AMD EPYC).", "Our DFT code, HSE06 single point (28 atoms, 20 k-points): 59 s on 16 vCPUs (AMD EPYC).", "Our DFT code, r²SCAN single point with band energies (28 atoms, 64 k-points, bands at 4 k-points): 9 s on 16 vCPUs (AMD EPYC).", "Our DFT code, r²SCAN DFPT Γ-point phonons, permittivity and Born charges with their ground state (28 atoms, 36 k-points, further k-points of its own for the field's response): 91 s on 16 vCPUs (AMD EPYC).", "pydefect, finite-size charge corrections, 27 runs: 2 to 5 s each on 4 vCPUs, summing to 68 s.", "Its runs, timed or not, include those on the perfect crystal, and the semilocal search for the defect's structures."]}}